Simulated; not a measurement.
{"formula": "NbV3Mn4", "space_group": "Pmmm", "property": "magnetic ground state among collinear orders", "method": {"name": "r²SCAN", "program": "dft", "known_error": "On metals of V to Ni other than oxides and halides in our tests, it told rightly whether a magnet has a net moment or is an antiferromagnet in 82 of 96, made strong magnets' net moments 14% too large on average, and gave moments to 13 of 22 that have no magnetic order. Its competing phases and elements may have used any of our builds. Put on one zero, their energies agreed within 0.13 meV per atom in nine of ten, but about one magnetic run in fifty ended in another state."}, "notes": ["The moments are spins alone, and a site's is that within a sphere whose radius is about 0.4 of its atom's shortest bond.", "A label such as V1 counts that element's sites, in the structure's order.", "The polarisation is averaged over about 0.1 eV.", "Moments that are too large can reverse the polarisation's sign, as they do in iron.", "In our tests r²SCAN made most magnetic metals' net moments too large, a few by over half. A weak moment can be several times too large, and even a large one may not be real.", "r²SCAN's large moments on V made several metals' volumes over 5% too large in our tests."], "caution": "Some of these results are doubtful; see the notes after them.", "structure": {"cell": {"a": 3.013, "b": 4.271, "c": 8.6}, "sites": [["Nb", "1a", 0, 0, 0], ["V", "1c", 0, 0, 0.5], ["V", "2r", 0, 0.5, 0.2531], ["Mn", "1f", 0.5, 0.5, 0], ["Mn", "1h", 0.5, 0.5, 0.5], ["Mn", "2s", 0.5, 0, 0.2589]], "relaxed_in": "r²SCAN", "starting_structure": "a calculated one from the Alexandria database"}, "values": {"magnetic_order": "ferrimagnetic", "kind_of_order_is_decided_in_this_method": true, "net_moment_μB_per_formula_unit": 1.73, "magnetisation_T": 0.18, "site_moments_μB": {"Nb": -0.85, "V1": -1.99, "V2": -2.06, "Mn1": 2.36, "Mn2": 2.84, "Mn3": 2.68}, "spin_polarisation_at_fermi_level_percent": 18, "list_of_orders": [{"order": "the ground state's order (spins opposed in all of the Mn3–V1 pairs at 2.56 Å and all of the Mn2–V2 pairs at 2.60 Å)", "energy_meV_per_magnetic_atom": 0}, {"order": "spins opposed in all of the Mn2–V2 pairs at 2.60 Å (0.9 μB on only 2/3 of the V and 1.0 to 2.1 μB on only half of the Mn)", "energy_meV_per_magnetic_atom": 215}, {"order": "no moments", "energy_meV_per_magnetic_atom": 215}]}, "ground_state": {"method": "r²SCAN", "program": "dft", "energy_above_hull_meV_per_atom": 47}, "notes_on_the_results": {"notes": ["By their coarse meshes of k-points, the list's energies can be several meV off.", "Spins are opposed in all of the Mn3–V1 pairs at 2.56 Å and in all of the Mn2–V2 pairs at 2.60 Å.", "This is the lowest state found from 54 collinear starts. The list's distances and energies, per V or Mn atom, are from rougher runs with fewer k-points, on the structure relaxed from parallel spins. Some spins of a parallel start turned over by themselves, so there is no relaxed parallel state to compare with."]}}